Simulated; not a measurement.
{"formula": "Zn3Te2Se", "space_group": "Cc", "property": "point defect", "of": {"defect": "interstitial H"}, "method": {"name": "DD-RSH-CAM supercell at one k-point, with the atoms held where r²SCAN+rVV10 left them after a search in PBEsol, and corrected for its size", "program": "VASP 6.6.1, with our DFT code for the band gap and the permittivities, and pydefect 0.10.1 for the correction", "known_error": "Hydrogen's levels were 0.13 eV from measured ones on average in eight semiconductors."}, "notes": ["Charges from +1 to −1 were calculated, in a supercell of 48 atoms whose images lie 11.1 Å apart. There, at one mean-value k-point, away from Γ, VASP relaxed eleven defect structures with PBEsol, and then, with r²SCAN+rVV10, the best at each charge that the defect held. A relaxation stops, often at its first step in the second functional, once it is predicted to gain under 4 meV more in the first or 8 meV in the second, and that gain is counted. One that runs out of steps may have up to 50 meV left. The size correction (after Kumagai and Oba) uses a static permittivity of 10.1 to 10.2 by axis.", "VASP then ran DD-RSH-CAM on four of the defect's structures and on the perfect cell, with the atoms held. Those are the states that were stable in r²SCAN or might become so, and the hybrid hasn't tested any other charge. The valence-band top is the perfect cell's highest level, moved by r²SCAN's step from its k-point to the true top, and the gap of 2.7 eV is DD-RSH-CAM's by our DFT code. These values leave out spin–orbit coupling, which narrows the ground state's gap by 0.21 eV. DD-RSH-CAM's share of exact exchange falls from 100% at short range to 14% at long range, which is the inverse of the crystal's electronic permittivity, and is half way between at 0.4 Å.", "Only its likeliest places were calculated, so a lower one may have been missed. Only the nearest neighbours are listed, so longer bonds may be left out.", "The remaining notes are on the crystal's structure and ground state.", "The gap in r²SCAN+rVV10 is typically 20 to 30% too narrow, by our tests.", "With spin–orbit coupling a gap in r²SCAN+rVV10 is usually too narrow, so it needn't be nearer the real one than the gap without."], "values": {"host_band_gap_eV": 2.72, "stable_charges": [1, -1], "transition_levels": [{"charges": "+1/-1", "above_valence_band_eV": 1.35, "below_conduction_band_eV": 1.38}]}, "structure": {"cell": {"a": 7.269, "b": 12.589, "c": 7.265, "beta": 109.43}, "sites": [["Zn", "4a", 0, 0.0751, 0], ["Zn", "4a", 0.0044, 0.2396, 0.5187], ["Zn", "4a", 0.0268, 0.4165, 0.0199], ["Te", "4a", 0.3847, 0.0846, 0.1374], ["Te", "4a", 0.3854, 0.253, 0.6371], ["Se", "4a", 0.3853, 0.42, 0.1382]], "relaxed_in": "r²SCAN+rVV10", "starting_structure": "a calculated one from the Alexandria database"}, "ground_state": {"method": "r²SCAN+rVV10", "program": "our DFT code", "energy_above_hull_meV_per_atom": 13, "magnetic_order": "none"}, "notes_on_the_results": {"notes": ["As the Fermi level rises through the gap, the defect's charge goes from +1 to −1. (+1/−1) lies 1.35 eV above the valence-band top and 1.38 eV below the conduction-band bottom. It takes more than one electron at once (negative U), and there the charge 0 lies 0.55 eV higher.", "Counting from the valence-band top, the study from r²SCAN+rVV10's energies, in HSE06's gap of 2.2 eV, has (+1/−1) at 1.04 eV. That puts (+1/−1) 1.19 eV below HSE06's conduction-band bottom.", "At a charge of +1, it has 1 Se at 1.50 Å, and one Zn atom has moved 0.7 Å away from it. At a charge of −1, it has 2 Zn at 1.68 to 1.74 Å."]}, "run_times": {"this_property": ["Our DFT code, r²SCAN DFPT permittivity and Born charges with their ground state (12 atoms, 60 k-points, 5×5×5 k-mesh for the density and further k-points of its own for the field's response): 9.6 min on 4 vCPUs (Intel Xeon).", "Our DFT code, RPA@r²SCAN dielectric matrix at one q-point with its ground state (12 atoms, 3 k-points, 1,308 empty bands, 150 eV screening cutoff): 34 s on 16 vCPUs (AMD EPYC).", "Our DFT code, DD-RSH-CAM single point (12 atoms, 36 k-points): 96 s on 16 vCPUs (AMD EPYC).", "Our DFT code, DD-RSH-CAM's screened stand-in single point with band energies (12 atoms, 36 k-points, bands at 2 k-points): 3.1 min on 16 vCPUs (AMD EPYC).", "Our DFT code, r²SCAN single point, 2 runs (12 atoms): 22 s (5×5×5 k-mesh) and 29 s (36 k-points) on 4 vCPUs.", "Our DFT code, r²SCAN single point with band energies, 2 runs (12 atoms, 36 k-points): 11 s (bands at 83 k-points) and 11 s (bands at 19 k-points) on 16 vCPUs (AMD EPYC).", "Our DFT code, r²SCAN single point with band energies (12 atoms, 4×4×4 k-mesh, bands at 4 k-points): 25 s on 4 vCPUs (AMD EPYC).", "Our DFT code, HSE06 single point with band energies (12 atoms, 36 k-points, bands at 2 k-points): 2.5 min on 16 vCPUs (AMD EPYC).", "Our DFT code, r²SCAN DFPT Γ-point phonons, permittivity and Born charges with their ground state (12 atoms, 60 k-points, 5×5×5 k-mesh for the density and further k-points of its own for the field's response): 3.7 min on 16 vCPUs (AMD EPYC).", "pydefect, finite-size charge corrections, 19 runs: 1 to 4 s each on 4 vCPUs (AMD EPYC), summing to 41 s.", "Its runs, timed or not, include those on the perfect crystal, and the semilocal search for the defect's structures."]}}